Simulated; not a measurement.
{"formula": "Dy", "space_group": "P6_3/mmc", "property": "sound speeds, the Debye temperature, and rough estimates of the thermal conductivity", "method": {"name": "Christoffel's equation for sound, starting from the crystal as relaxed in revPBE", "program": "dft", "run_in": "revPBE", "by_quantity": ["Debye temperature, longitudinal speed of sound, transverse speed of sound: revPBE, from the elastic constants"], "in_general": "The elastic constants, from strained cells in the ground state's own method, give the speeds and the Debye temperature. Cahill's model gives the conductivity of a glass, and Slack's formula a rough one for the crystal, with no scattering calculated and the anharmonicity guessed from Poisson's ratio. In our test on 51 measured crystals, with r²SCAN's elastic constants, Slack's was typically off by a factor of 2.6, either way. The ground state's own program gives the stresses. Our own scripts fit the elastic constants to them, and apply the published formulas.", "caveats": ["Our PAW files hold the 4f electrons of Dy in the core, as those of a trivalent ion, so its 4f moments and levels are left out unless a method treats that shell by name."]}, "structure": {"cell": {"a": 3.661, "c": 5.685}, "sites": [["Dy", "2c", "1/3", "2/3", 0.25]], "relaxed_in": "revPBE", "starting_structure": "a measured one from the Crystallography Open Database"}, "values": {"longitudinal_sound_speed_of_a_polycrystal_in_km/s": 3.01, "shear_sound_speed_of_a_polycrystal_in_km/s": 1.79, "Debye_mean_of_the_sound_speeds_in_km/s": 1.98, "highest_sound_speed_in_any_direction_in_km/s": 3.13, "lowest_sound_speed_in_any_direction_in_km/s": 1.76, "acoustic_impedance_of_a_polycrystal_in_MRayl": 24.6, "Debye_temperature_from_the_elastic_constants_in_K": 184, "least_lattice_thermal_conductivity_at_300_K_by_Cahill's_model_in_W/(m_K)": 0.35, "lattice_thermal_conductivity_at_300_K_by_Slack's_formula_in_W/(m_K)": null}, "notes_on_the_results": {"notes": ["Sound, from the elastic constants by the DFT code's revPBE: in a polycrystal 3.01 km/s lengthwise and 1.79 in shear, from a bulk modulus of 39.1 GPa, a shear modulus of 26.1 GPa and a density of 8.18 g/cm³. Its acoustic impedance is 24.6 MRayl.", "The three waves' speeds in km/s are 2.98, 1.78 and 1.76 along a; 3.13, 1.76 and 1.76 along c. Over all directions they range from 1.76 to 3.13.", "Debye temperature: 184 K, from a mean speed of 1.98 km/s, which is over the single crystal's directions and weights the slowest waves most.", "Cahill's model gives 0.35 W/(m K) at 300 K for the conductivity that its lattice would have as a glass, which is roughly the least that it could have.", "In revPBE it is a metal, whose electrons carry and scatter heat, so Slack's estimate is left out."]}, "run_times": {"this_calculation": ["revPBE relaxation in a fixed cell for the elastic constants, 2 runs (2 atoms, 7,260 k-points, 1 step): 3 to 6 s each on 4 vCPUs.", "revPBE relaxation in a fixed cell for the elastic constants, 2 runs (2 atoms, 7,260 k-points, 3 steps): 9 to 10 s each on 16 vCPUs (AMD EPYC).", "Together these used 5.7 vCPU-minutes."]}}